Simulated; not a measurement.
{"fragment": "Ni(iPr-dad)2", "formula": "NiC16H32N4", "covered_by": "Ni*, 36 in the cell, or 21.9 a nm²", "abbreviations": {"iPr-dad": "1,4-diisopropyl-1,4-diazabutadiene, C8H16N2"}, "face": "NiAl(110)", "about": "Part of a network of reactions for the thermal atomic layer deposition of NiAl on itself. The slab was cut from the crystal at rev-vdW-DF2's lattice (a = 2.881 Å), and is 6.2 Å thick, with its lowest 50% of atoms held and Al and Ni outermost. In rev-vdW-DF2 it had the lowest surface energy of 8 endings of 5 low-index faces that aren't polar, each in its smallest cell, at chemical potentials midway between those of the film's equilibria with its two neighbouring solids. In rev-vdW-DF2's tests of this slab with Cl, CO and an adatom, a finer k-mesh than the energies' moved an energy of adsorption by up to 0.02 eV (1.2%), a wider cell (where the site was the same) by 0.01 eV (1.1%), and more held layers by 0.04 eV (2.9%), where the percentages are of those energies' mean size.", "method": "Plane-wave PAW DFT in our DFT code. rev-vdW-DF2 made the structures and vibrations, from starts that learned potentials proposed, and r²SCAN+rVV10, optB88-vdW and RPBE are single points on those structures. optB88-vdW is close kin to rev-vdW-DF2, so their agreement shows little. RPBE has no dispersion, so it binds large fragments too weakly, to the slab and to each other. A star marks what is adsorbed. Energies are electronic, with no zero-point energy unless they say so. PET-MAD ran with D3 dispersion. The slab is Al56Ni56, with its lowest 56 atoms held, in a cell of 1.64 nm² by 30 Å, with a dipole correction. Its k-mesh is 2×2 shifted for structures and 3×3 for energies, which are extrapolated from a Gaussian smearing of 0.2 eV. Each energy had a search for lower electronic states. rev-vdW-DF2's also tested for a magnet, and the other methods have spin only where it found one. In a bond or a structure the slab's atoms are marked (s) and the layer's (l), and z is from the slab's highest atom under the layer alone. Atoms count as bonded within 1.22 times the sum of their covalent radii plus 0.1 Å, and hollows of different stacking aren't told apart. Wavenumbers are with the slab held still, so by the reduced mass the stretch of a bond to one of its atoms is too low, by up to about half where that atom is much the lighter. The layer is held still too, so the stretch of a heavy atom's bond to one of its light atoms can be several times too low. The layer serves as the surface. Its atoms stay near their places in the lowest arrangement found in which all touch the slab, and none of the slab's moves by over about 1.8 Å. Each energy is taken against that layer alone. Whatever the equation names is added to the whole layer. Whether such a layer would form, or last at a process's temperature, isn't tested here.", "the_layer_alone_in_rev-vdW-DF2": {"copies_by_their_bonds": {"Ni to 2 Al and 1 Ni": 16, "Ni to 2 Al and 2 Ni": 6, "Ni to 1 Al": 6, "Ni to 1 Al and 2 Ni": 4, "Ni to 1 Ni": 4}, "contacts_of_bonding_length_between_copies": {"Ni–Ni": 108}}, "known_errors": ["Against 9 binding energies of H, O and small molecules on Ru, Rh and Ir, derived from measurements, the mean absolute error was 0.33 eV (29% of the mean size) in rev-vdW-DF2, 0.49 (43%) in r²SCAN+rVV10, 0.33 (29%) in optB88-vdW and 0.29 (25%) in RPBE. In rev-vdW-DF2, all of them were too strong. RPBE's error is mostly that of NH₃ and two alkanes, which it binds too weakly or not at all. In rev-vdW-DF2, 7 differences between them of over 0.2 eV (0.61 on average) were 25% off, and 100% had the right sign. So rev-vdW-DF2 missed our pass mark (0.2 eV and 25%, with differences under 50% off and 85% right in sign). Trends between faces are barely tested. No measured case had a halogen, a precursor or a large ligand, or was on Mo or a compound.", "In all 26 whole reactions that were checked against tabulated enthalpies (of metal halides, carbonyls and RuO₄), all four methods put the way from the gaseous precursor to the film too far uphill, by a mean 1.6 to 1.9 eV a molecule (47% to 57% of the mean size). Their spread doesn't show this error, and how it's shared among the steps is unknown.", "That check is of clean faces. Among spectators only two values were checked, water's binding among O on Ru and CO's barrier to burning among O on Rh (with 0.44 of a layer, against the measured 0.5), and the mean absolute error was 0.18 eV (20% of the mean size) in rev-vdW-DF2, 0.33 (37%) in r²SCAN+rVV10, 0.18 (21%) in optB88-vdW and 0.27 (30%) in RPBE. These are too few for a pass.", "A lower arrangement may exist. A fragment that is no step's reactant has seldom had such a start.", "Of 161 random states and tops on covered faces, a search twice as long from another seed found one lower by over 0.1 eV for 29 (18%), by 1.12 eV at most, and only a higher one for 25. It found one for 1 of the 2 that had none.", "In 14 random cases with no spin in the narrower cells, VASP's r²SCAN+rVV10 gave the saddles' heights over their two ends within 0.008 eV of this program's on average (1.0% of their mean size), and 0.04 eV at worst."], "search": "The learned potential PET-MAD relaxed 112 starts, and then 96 changes to the lowest. The starts brought the free molecule down onto the layer, so a lower form may lie behind a barrier. Another learned potential relaxed the lowest again, with more starts. DFT relaxed 7 of the proposed structures. The given state is from one that was taken from the path of a step.", "reaction": "Ni(iPr-dad)2(g) → Ni(iPr-dad)2*", "its_energy_eV": {"covered": {"rev-vdW-DF2": -3.99, "r²SCAN+rVV10": -4.28, "optB88-vdW": -4.21, "RPBE": -0.91, "range": "3.37 eV, 101% of their mean size (0.29 eV without RPBE)", "signs": "agree"}, "clean": {"rev-vdW-DF2": -1.76, "r²SCAN+rVV10": -2.03, "optB88-vdW": -1.95, "RPBE": 0.83}}, "rise_from_the_clean_face_eV": {"rev-vdW-DF2": -2.22, "r²SCAN+rVV10": -2.25, "optB88-vdW": -2.26, "RPBE": -1.73, "range": "0.53 eV, 25% of their mean size (0.04 eV without RPBE)", "signs": "agree"}, "in_rev-vdW-DF2": {"bonded": "Ni to 5 Ni; N to 1 Ni (×3); C to 1 Ni (×3); N to 2 Ni", "bonded_on_the_clean_face": "Ni to 2 Al and 1 Ni; N to 1 Al (×2); C to 1 Ni", "bonds_to_the_slab_Å": {"Ni1–Ni(l)": [2.45, 2.46, 2.48, 2.51, 2.56], "N12–Ni(l)": [1.94], "C13–Ni(l)": [2.08], "C15–Ni(l)": [2.02], "N17–Ni(l)": [1.94, 1.94], "N38–Ni(l)": [1.97], "C41–Ni(l)": [2.05], "N43–Ni(l)": [1.89]}, "own_bonds_Å": {"C2–C6": 1.53, "C6–C8": 1.53, "Ni1–N12": 1.89, "C6–N12": 1.49, "N12–C13": 1.39, "C13–C15": 1.49, "C15–N17": 1.39, "N17–C18": 1.49, "C18–C20": 1.52, "C18–C24": 1.53, "C28–C32": 1.52, "C32–C34": 1.52, "C32–N38": 1.5, "N38–C39": 1.31, "C39–C41": 1.45, "Ni1–N43": 1.91, "C41–N43": 1.43, "N43–C44": 1.5, "C44–C46": 1.53, "C44–C50": 1.53}, "bader_charge_e": -0.71, "bader_charges_e": {"Ni1": 0.45, "C2": 0.02, "C6": 0.33, "C8": 0.0, "N12": -1.02, "C13": 0.28, "C15": 0.3, "N17": -1.02, "C18": 0.33, "C20": 0.01, "C24": 0.01, "C28": 0.01, "C32": 0.3, "C34": 0.02, "N38": -1.1, "C39": 0.57, "C41": 0.21, "N43": -0.97, "C44": 0.32, "C46": 0.02, "C50": 0.01}, "work_function_eV": {"the_layer_alone": 5.33, "with_it": 3.69}, "moment_of_the_cell_μB": {"the_layer_alone": 5.74, "with_it": 4.76}, "wavenumbers_cm-1": "60 64 66 72 77 80 87 92 98 109 110 121 135 145 155 169 178 180 206 209 218 221 228 231 237 241 246 253 268 275 287 299 313 320 333 351 364 384 388 398 407 422 432 459 474 502 517 526 547 587 610 642 664 727 738 800 810 817 843 871 879 895 896 898 899 900 903 917 918 926 927 940 942 968 973 1071 1074 1082 1100 1101 1105 1113 1121 1137 1142 1148 1148 1153 1163 1212 1268 1278 1285 1288 1298 1301 1319 1328 1333 1334 1336 1341 1342 1346 1350 1359 1361 1361 1362 1373 1415 1419 1421 1422 1424 1428 1429 1431 1438 1439 1440 1441 1446 1451 1452 1453 1497 2730 2854 2916 2916 2919 2921 2923 2926 2938 2938 2943 2958 2976 2980 2980 2982 2984 2988 2990 2993 2997 2998 3001 3004 3004 3009 3011 3012 3013 3014 3015 3025", "structure_Å": "Ni1 0.00 0.00 3.94; C2 1.86 -1.47 6.90; H3 1.62 -2.09 7.77; H4 1.46 -0.46 7.08; H5 2.95 -1.40 6.82; C6 1.26 -2.08 5.63; H7 0.17 -2.17 5.76; C8 1.83 -3.48 5.36; H9 1.59 -4.14 6.21; H10 1.39 -3.91 4.45; H11 2.92 -3.47 5.24; N12 1.43 -1.10 4.52; C13 2.72 -0.87 4.05; H14 3.47 -1.63 4.32; C15 3.34 0.48 4.07; H16 4.30 0.45 4.60; N17 2.63 1.67 4.13; C18 2.86 2.60 5.28; H19 2.28 2.16 6.11; C20 2.30 3.99 4.99; H21 2.27 4.58 5.91; H22 2.94 4.51 4.25; H23 1.29 3.95 4.56; C24 4.33 2.71 5.70; H25 4.94 3.05 4.85; H26 4.41 3.45 6.51; H27 4.74 1.76 6.09; C28 -4.35 -2.77 5.57; H29 -4.20 -2.19 6.50; H30 -5.19 -2.33 5.01; H31 -4.65 -3.79 5.84; C32 -3.08 -2.85 4.73; H33 -3.35 -3.41 3.80; C34 -2.00 -3.67 5.44; H35 -1.71 -3.19 6.39; H36 -1.11 -3.77 4.79; H37 -2.38 -4.68 5.65; N38 -2.50 -1.56 4.27; C39 -3.18 -0.46 4.52; H40 -4.20 -0.54 4.93; C41 -2.74 0.92 4.41; H42 -3.37 1.57 5.04; N43 -1.35 1.24 4.46; C44 -0.97 2.20 5.56; H45 0.11 2.36 5.40; C46 -1.16 1.51 6.91; H47 -0.67 0.52 6.92; H48 -0.73 2.13 7.71; H49 -2.23 1.36 7.14; C50 -1.67 3.55 5.50; H51 -1.52 4.04 4.53; H52 -2.76 3.47 5.67; H53 -1.26 4.20 6.29; Ni(l) 1.41 -1.72 2.68; Ni(l) 1.28 1.81 2.75; Ni(l) 0.08 -0.04 1.50; Ni(l) -1.29 -1.73 2.72; Ni(l) -1.08 1.81 2.69; Ni(l) 3.74 1.76 2.56; Ni(l) -3.48 1.78 2.71"}, "notes": ["Ni(iPr-dad)2* is bound differently on the clean face (Ni to 2 Al and 1 Ni; N to 1 Al (×2); C to 1 Ni), so the two faces' values are of unlike states."], "doubts": ["Some of these results are doubtful; see the notes after them."], "notes_on_the_results": {"doubts": ["Ni(iPr-dad)2* moves an atom of the slab or the layer by 1.0 Å, so it doesn't simply lie on the face as that was cut.", "Ni(iPr-dad)2* has a moment in r²SCAN+rVV10 and RPBE that differs from rev-vdW-DF2's by over 2 μB, so that energy may include the slab's own magnetism.", "The layer alone has a moment in r²SCAN+rVV10 and RPBE that differs from rev-vdW-DF2's by over 2 μB, so that energy may include the slab's own magnetism.", "The layer alone had the program's warning on its electronic state: unconfirmed state."]}, "run_times": ["a search for a fragment's layers with the learned potential PET-MAD (151 atoms): 4,336 s on 16 vCPUs (AMD EPYC).", "anneals by molecular dynamics, and relaxations with a learned potential, and not DFT (148 atoms): 65 s on one shared H100.", "relaxations with a learned potential, and not DFT, 2 runs (148 to 201 atoms): 2 to 96 s each on one shared H100.", "rev-vdW-DF2 relaxation of a slab in our DFT code, 12 runs (148 to 201 atoms): 333 to 3,692 s each on 16 vCPUs (AMD EPYC, AMD EPYC 9755).", "rev-vdW-DF2 single point on a slab in our DFT code, with a search for lower electronic states, 3 runs (148 to 201 atoms): 835 to 3,649 s each on 32 vCPUs (AMD EPYC, AMD EPYC 9755, Intel Xeon).", "a search for a fragment's poses with the learned potential PET-MAD (201 atoms): 3,916 s on 16 vCPUs (AMD EPYC).", "r²SCAN+rVV10 single point on a slab in our DFT code, with a search for lower electronic states, 2 runs (148 to 201 atoms): 1,044 to 2,802 s each on 32 vCPUs (AMD EPYC, AMD EPYC 9755).", "optB88-vdW single point on a slab in our DFT code, with a search for lower electronic states, 2 runs (148 to 201 atoms): 426 to 965 s each on 32 vCPUs (AMD EPYC, AMD EPYC 9755).", "RPBE single point on a slab in our DFT code, with a search for lower electronic states, 2 runs (148 to 201 atoms): 408 to 1,421 s each on 32 vCPUs (AMD EPYC, AMD EPYC 9755).", "rev-vdW-DF2 single point on a slab in our DFT code, with a search for lower electronic states (148 atoms): 1,068 s on 16 vCPUs (Intel Xeon).", "rev-vdW-DF2 force constants of an adsorbate by finite differences in our DFT code, 9 runs (201 atoms): 4,005 to 10,184 s each on 16 vCPUs (AMD EPYC 9755, Intel Xeon 6975P-C)."]}